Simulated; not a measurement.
{"formula": "CaY4Au5", "space_group": "P4/mmm", "property": "optical response and colour of a metal", "method": {"name": "r²SCAN", "program": "dft", "known_error": "In our tests on 21 metals, its reflectance near 633 nm missed the measured one by 4 percentage points in the median, but by 19 to 28 in copper, TiN and AuAl₂, and in an earlier test by 38 in VN."}, "notes": ["The spectrum is that of independent particles, without local fields or spin–orbit coupling. The free electrons' damping isn't calculated, but taken as 0.1 eV. The transitions between bands are smeared by 0.1 eV, and their lifetimes, which would smooth peaks and dips, are left out.", "A reflectance is a flat surface's at normal incidence, and the colour is that of its mirror reflection in daylight. They and ε are means over polarisations. The film is free-standing and has that mean ε, and the sunlight is AM1.5G. The sphere is far smaller than the wavelength, and a value for a range is a mean over photon energy. The dip is the lowest clear local minimum from 390 to 750 nm, and its place is only rough.", "r²SCAN puts the filled d bands of Au too high, so any transitions from them begin too low, in a true metal by some tenths of an eV.", "The lowest plasmon is taken as the first energy at which ε₁ rises through zero with an ε₂ under 2, or under 5 if that zero is sharp. The strongest peak of energy loss can lie far higher. Over 8 eV ε₁ often grazes zero, so the plasmon can be many eV wide, and another zero could have counted. Its energy hasn't been tested against measurement."], "values": {"unscreened_plasma_energy_of_free_electrons_eV": 4.91, "least_unscreened_plasma_energy_over_polarisations_eV": 4.25, "polarisation_of_plasmon_and_onset": "across c", "lowest_plasmon_eV": 11.05, "interband_onset_eV": null, "reflectance_percent": {"450 nm": 28, "550 nm": 41, "633 nm": 58, "650 nm": 61}, "permittivity_at_633_nm": {"ε1": -5.0, "ε2": 5.6}, "dip_in_reflectance": {"wavelength_nm": 460, "reflectance_percent": 28}, "interband_ε2": {"0.5 eV": 84, "0.75 eV": 44, "1 eV": 22, "1.25 eV": 9.9, "1.5 eV": 6.4, "2 eV": 5.2, "3 eV": 7.0, "5 eV": 6.4}, "plasmonic_quality_−ε1/ε2_at_633_nm": 0.9, "colour_CIELAB": {"L*": 72, "a*": 10, "b*": 18, "C*": 21}, "sunlight_absorbed_by_an_opaque_piece_percent": 36, "daylight_through_a_10_nm_film_percent": 58, "width_of_hyperbolic_range_eV": 0.0, "absorption_of_a_small_sphere_in_water_um2_per_um3": {"400 to 700 nm": 33, "700 to 1350 nm": 5.6}, "mean_interband_ε2_from_800_to_2500_nm": 29}, "structure": {"cell": {"a": 3.585, "c": 18.053}, "sites": [["Ca", "1a", 0, 0, 0], ["Y", "2g", 0, 0, 0.2008], ["Y", "2g", 0, 0, 0.4007], ["Au", "1d", 0.5, 0.5, 0.5], ["Au", "2h", 0.5, 0.5, 0.1093], ["Au", "2h", 0.5, 0.5, 0.3012]], "relaxed_in": "r²SCAN", "starting_structure": "a calculated one from the Alexandria database"}, "ground_state": {"method": "r²SCAN", "program": "dft", "energy_above_hull_meV_per_atom": 37, "magnetic_order": "none"}, "notes_on_the_results": {"notes": ["The free electrons' plasma energy is 4.91 eV (5.2 across c and 4.3 along c). The plasmon is given for light polarised across c, where the crystal conducts best. That polarisation's ε₁ first rises through zero at 2.49 eV, but with an ε₂ of 5.5 that is too damped to count as a plasmon. The lowest zero that is sharp, or has little loss, is the plasmon at 11.05 eV.", "Up to 8 eV, the mean ε₂ of the transitions between bands has a local peak of 7.6 at 3.5 eV. For light polarised across c, the ε₂ of the transitions between bands is already over 1 at 0.3 eV, the lowest energy that is looked at, so no onset is given. A clear window, in which it stays under 1 just above the plasmon, is looked for only where the plasmon lies under 5 eV.", "Between 0.5 and 5 eV, a small sphere of it in water absorbs with its most prominent peak at 2.16 eV, where its cross-section for each volume is 43 μm² per μm³ and ε is −2.9 + 5.1i for the polarisation that absorbs most. By 5 eV that cross-section has risen further, to 58. The sphere's plasmon needs ε₁ near −3.5 and a small ε₂.", "From 6.18 eV to 6.33 eV, ε₁ is negative for one polarisation and positive for another. But to count as hyperbolic it has to be larger in size than ε₂ in both, and no such range is 0.05 eV wide. Within that stretch it comes nearest at 6.25 eV, where ε is −0.54 + 6.8i across c and 0.51 + 6.7i along c."]}, "run_times": {"this_property": ["r²SCAN single point with independent-particle optics (10 atoms, 288 k-points, 170 bands, k·p interpolation between the k-points): 2.3 min on 4 vCPUs (AMD EPYC)."]}}